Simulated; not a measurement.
{"formula": "FeNi3", "space_group": "Pm-3m", "property": "vacancy", "of": {"defect": "Ni vacancy", "charge": 0}, "method": {"name": "r²SCAN supercell, relaxed in a fixed cell", "program": "dft", "known_error": "In 25 pure metals the vacancy's energy was 0.3 eV from the measured one on average and up to 1.1 eV off; no alloy or metallic compound was checked, and of magnetic compounds only two oxides, whose O vacancies were 0.3 and 0.9 eV too high."}, "notes": ["It is in a ferromagnetic supercell of 64 atoms that repeats every 9.9 Å.", "In the compound the chemical potential of Ni is at most its element's, and wherever it is lower, the vacancy costs less by as much.", "The remaining notes are on the crystal's structure and ground state.", "r²SCAN can give a metal moments that are too large, or that the real one lacks, and can choose the wrong order."], "values": {"formation_energy_with_its_atom_put_in_its_element_eV": 1.75, "the_same_with_no_atom_moved_eV": 1.84, "element_as": "ferromagnetic fcc Ni (space group Fm-3m)", "change_of_net_moment_muB": -0.8}, "structure": {"cell": {"a": 3.514}, "sites": [["Fe", "1a", 0, 0, 0], ["Ni", "3c", 0, 0.5, 0.5]], "relaxed_in": "r²SCAN", "starting_structure": "a measured one from the Crystallography Open Database"}, "ground_state": {"method": "r²SCAN", "program": "dft", "energy_above_hull_meV_per_atom": 0, "magnetic_order": "ferromagnetic"}, "notes_on_the_results": {"notes": ["Relaxing moves the nearest atoms: 4 Fe by 0.08 Å inwards on average; 8 Ni by under 0.01 Å on average.", "A learned potential (PET-OMat) gave DFT its first guess, and found no other low minimum by pushing the atoms around this vacancy."]}, "run_times": {"this_property": ["The learned potential PET-OMat, relaxations of a supercell with a vacancy (63 atoms, 1 defect position): 13 s on 16 vCPUs (AMD EPYC).", "r²SCAN relaxation in a fixed cell, 2 runs (3×3×3 k-mesh, spin-polarised, 4 steps): 8.6 min (64 atoms) and 10 min (63 atoms) on 16 vCPUs (Intel Xeon).", "r²SCAN single point, 2 runs (4 atoms, spin-polarised): 7 s (432 k-points) and 26 s (3,456 k-points) on 4 vCPUs (Intel Xeon).", "r²SCAN single point, 2 runs (63 atoms, spin-polarised): 3.7 min (3×3×3 k-mesh) and 19 min (6×6×6 k-mesh) on 16 vCPUs (Intel Xeon).", "Together these used 11 vCPU-hours.", "Its runs, timed or not, include those on the perfect crystal, but not any shared ones behind its element's energy."]}}